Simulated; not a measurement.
{"formula": "NdPO4", "space_group": "P2_1/c", "property": "the electronic and static permittivities, Born charges and optical vibrations at Γ", "method": {"name": "the dielectric response, starting from the crystal as relaxed in PBE+D3", "program": "our DFT code", "run_in": "PBE+D3", "as_run": ["Our DFT code calculated the response to a field and the vibrations at Γ by perturbation theory in PBE+D3, for the relaxed crystal."], "by_quantity": ["birefringence: PBE+D3, of the electrons alone, at long wavelengths; in size", "refractive index: PBE+D3, of the electrons alone, at long wavelengths"], "in_general": "Perturbation theory gives the electronic permittivity and, except in most magnets, the Born charges. Where it can't take the ground state's functional, another stands in. Harmonic vibrations give the ions' part. Against measurements, r²SCAN's electronic permittivity was typically 5% off (HSE06's 2%), at worst 31% high or 66% low, and the top frequency 3%. Across 120 crystals, r²SCAN's static permittivity was typically 4% off below 20, and 21% above. Our DFT code gives the electrons' response and force constants. A repeat uses VASP. Our own scripts take slopes where runs give only forces or Berry phases, impose symmetry and sum rules, find the modes, and apply Gonze and Lee's formulas.", "caveats": ["Our PAW files hold the 4f electrons of Nd in the core, as those of a trivalent ion, so its 4f moments and levels are left out unless a method treats that shell by name."]}, "notes": ["Our DFT code calculated the response to a field and the vibrations at Γ by perturbation theory in PBE+D3, for the relaxed crystal."], "values": {"electronic_permittivity": 3.52, "static_permittivity": 11.5, "refractive_index": 1.877, "birefringence": 0.079, "lowest_optical_vibration_at_Γ_in_cm⁻¹": 85, "highest_vibration_at_Γ_without_the_longitudinal_shift_in_cm⁻¹": 1065, "highest_vibration_at_Γ_with_the_longitudinal_shift_in_cm⁻¹": 1140}, "structure": {"cell": {"a": 6.422, "b": 6.995, "c": 8.162, "beta": 126.14}, "sites": [["Nd", "4e", 0.1833, 0.1572, 0.2821], ["P", "4e", 0.3102, 0.6617, 0.1975], ["O", "4e", 0.1176, 0.6668, 0.6181], ["O", "4e", 0.1904, 0.5043, 0.2515], ["O", "4e", 0.3376, 0.6035, 0.0276], ["O", "4e", 0.4108, 0.2113, 0.1233]], "relaxed_in": "PBE+D3", "starting_structure": "a measured one from the Crystallography Open Database"}, "notes_on_the_results": {"notes": ["Electronic permittivity ε∞, with the ions held: 3.42 along b, and from 3.43 to 3.72 in the plane of a and c, with a mean of 3.52. Well below the gap and above the vibrations, the mean gives a refractive index of 1.877, and the birefringence is 0.079.", "Born charges in e, as means over directions: Nd +4.14, P +3.57 (principal values +3.23, +3.34 and +4.15), O1 −1.95 (principal values −2.60, −1.75 and −1.51), O2 −1.94 (principal values −2.87, −1.91 and −1.03), O3 −1.93 (principal values −2.74, −1.84 and −1.21), O4 −1.89 (principal values −2.71, −1.95 and −1.01).", "Static permittivity, with the ions free and the cell held: 10.2 along b, and from 10.8 to 13.6 in the plane of a and c, with a mean of 11.5. Of the 8.02 that the ions add to the mean, 1.44 comes from the vibration at 200 cm⁻¹ (kinetic energy 55% O and 40% Nd), 1.12 from that at 179 cm⁻¹ (68% O and 23% Nd) and 1.07 from that at 158 cm⁻¹ (70% O and 20% Nd). The lowest vibration that adds 0.1 or more is at 91 cm⁻¹ (83% Nd and 13% O), and adds 0.13. The polar vibrations' mean frequency, weighted by what each adds and taken over inverse squares, is 180 cm⁻¹.", "Optical vibrations at Γ, without the longitudinal shift, run from 85 to 1065 cm⁻¹, and number 69. The lowest one's kinetic energy is 73% Nd and 22% O, and the highest one's 58% O and 41% P. With the field that a long polar wave brings, the highest frequency in any direction is 1140 cm⁻¹."]}, "run_times": {"this_calculation": ["Our DFT code, PBE+D3 DFPT Γ-point phonons, permittivity and Born charges with their ground state (24 atoms, 36 k-points): 5.0 min on 16 vCPUs (Intel Xeon)."]}}